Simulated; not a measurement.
{"formula": "Zr2RhAu6", "space_group": "C2/m", "property": "optical response and colour of a metal", "method": {"name": "r²SCAN", "program": "dft", "known_error": "In our tests on 21 metals, its reflectance near 633 nm missed the measured one by 4 percentage points in the median, but by 19 to 28 in copper, TiN and AuAl₂, and in an earlier test by 38 in VN."}, "notes": ["The spectrum is that of independent particles, without local fields or spin–orbit coupling. The free electrons' damping isn't calculated, but taken as 0.1 eV. The transitions between bands are smeared by 0.1 eV, and their lifetimes, which would smooth peaks and dips, are left out.", "A reflectance is a flat surface's at normal incidence, and the colour is that of its mirror reflection in daylight. They and ε are means over polarisations. The film is free-standing and has that mean ε, and the sunlight is AM1.5G. The sphere is far smaller than the wavelength, and a value for a range is a mean over photon energy. The dip is the lowest clear local minimum from 390 to 750 nm, and its place is only rough.", "r²SCAN puts the filled d bands of Au too high, so any transitions from them begin too low, in a true metal by some tenths of an eV.", "The lowest plasmon is taken as the first energy at which ε₁ rises through zero with an ε₂ under 2, or under 5 if that zero is sharp. The strongest peak of energy loss can lie far higher. Over 8 eV ε₁ often grazes zero, so the plasmon can be many eV wide, and another zero could have counted. Its energy hasn't been tested against measurement."], "structure": {"cell": {"a": 13.254, "b": 3.809, "c": 6.911, "beta": 113.22}, "sites": [["Zr", "4i", 0.4425, 0, 0.694], ["Rh", "2a", 0, 0, 0], ["Au", "4i", 0.1037, 0, 0.666], ["Au", "4i", 0.2256, 0, 0.3345], ["Au", "4i", 0.3373, 0, -0.0014]], "relaxed_in": "r²SCAN", "starting_structure": "a calculated one from the Alexandria database"}, "values": {"unscreened_plasma_energy_of_free_electrons_eV": 3.57, "least_unscreened_plasma_energy_over_polarisations_eV": 3.13, "polarisation_of_plasmon_and_onset": "in the direction in which the crystal conducts best", "lowest_plasmon_eV": 11.44, "interband_onset_eV": null, "reflectance_percent": {"450 nm": 50, "550 nm": 53, "633 nm": 53, "650 nm": 53}, "permittivity_at_633_nm": {"ε1": 5.0, "ε2": 23}, "dip_in_reflectance": {"wavelength_nm": 420, "reflectance_percent": 48}, "interband_ε2": {"0.5 eV": 47, "0.75 eV": 36, "1 eV": 27, "1.25 eV": 26, "1.5 eV": 24, "2 eV": 23, "3 eV": 18, "5 eV": 9.4}, "colour_CIELAB": {"L*": 77, "a*": -1, "b*": 3, "C*": 3}, "sunlight_absorbed_by_an_opaque_piece_percent": 45, "daylight_through_a_10_nm_film_percent": 21, "width_of_hyperbolic_range_eV": 0.0, "absorption_of_a_small_sphere_in_water_um2_per_um3": {"400 to 700 nm": 12, "700 to 1350 nm": 4.8}, "mean_interband_ε2_from_800_to_2500_nm": 31}, "ground_state": {"method": "r²SCAN", "program": "dft", "energy_above_hull_meV_per_atom": 58, "magnetic_order": "none"}, "notes_on_the_results": {"notes": ["The free electrons' plasma energy is 3.57 eV (4.0 along b, 3.5 at 26° from c and 3.1 at 50° from a). The plasmon is given for light polarised in the direction in which the crystal conducts best. That polarisation's ε₁ first rises through zero at 0.92 eV, but with an ε₂ of 29 that is too damped to count as a plasmon. The lowest zero that is sharp, or has little loss, is the plasmon at 11.44 eV.", "For light polarised in the direction in which the crystal conducts best, the ε₂ of the transitions between bands is already over 1 at 0.3 eV, the lowest energy that is looked at, so no onset is given. A clear window, in which it stays under 1 just above the plasmon, is looked for only where the plasmon lies under 5 eV.", "At 633 nm, depending on the polarisation, the reflectance runs from 48 to 56%, a contrast of 8 points.", "The absorption of a small sphere of it in water has no strong, clear peak between 0.5 and 5 eV, but rises to 55 μm² per μm³ by 5 eV. The sphere's plasmon needs ε₁ near −3.5 and a small ε₂.", "From 3.10 eV to 3.76 eV, ε₁ is negative for one polarisation and positive for another, and that is the widest of several such stretches. But to count as hyperbolic it has to be larger in size than ε₂ in both, and no such range is 0.05 eV wide. Within that stretch it comes nearest at 3.61 eV, where ε is −4.3 + 19i along b and 3.7 + 16i at 4° from a."]}, "run_times": {"this_property": ["r²SCAN single point with independent-particle optics (9 atoms, 432 k-points, 142 bands, k·p interpolation between the k-points): 48 s on 16 vCPUs (AMD EPYC)."]}}